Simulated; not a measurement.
{"formula": "Np(OH)2Cl", "space_group": "P2_1/m", "property": "refractive index and optical absorption", "method": {"name": "r²SCAN by independent particles, moved to HSE06's gap, without excitons, local fields, phonons or spin–orbit coupling", "program": "dft", "known_error": "We have no test on magnets, and in our tests on 54 other crystals with direct gaps over 1.2 eV, it missed the refractive index measured below the gap by 3% on average."}, "notes": ["In a magnet one shift for all transitions is crude, and those within an ion's own shell, which colour many such crystals, are missing. With Np, spin–orbit coupling could lower the edge by anything from almost nothing to about 1.2 eV, and no value from this spectrum is corrected for that. If p, d or f levels of Np form a band edge, spin–orbit coupling mixes them, which can brighten a weak or forbidden transition, though not one that parity forbids, and can shrink the spread between polarisations. r²SCAN misplaces the f levels of Np, so the transitions from or to them are unreliable.", "Spin–orbit coupling, which is left out, splits a partly filled f shell, and may change the gap and this spectrum markedly.", "The onsets share the error of HSE06's gap. We have no test on such magnets, and in our tests on four magnetic dioxides of actinides HSE06 missed the measured gap by 0.3 eV on average.", "The remaining notes are on the crystal's structure and ground state.", "A partly filled 5f shell has several states in r²SCAN, and a calculation can end in one that is up to 0.1 eV per atom above the lowest, with another gap and another ranking of the magnetic orders.", "The ground state's moments on neptunium are the spins alone, without the orbital moments that spin–orbit coupling brings. The real moments on neptunium, and their order, may be quite different, or they may vanish.", "r²SCAN puts the filled 5f levels of neptunium too high and the empty ones too low, so the real gap may be much wider than r²SCAN's, as it was by 1.5 to 2 eV in our tests of three dioxides.", "With spin–orbit coupling a gap in r²SCAN is usually too narrow, so it needn't be nearer the real one than the gap without.", "r²SCAN can choose the wrong magnetic order, or give one to a crystal that really has none."], "structure": {"cell": {"a": 6.277, "b": 3.929, "c": 6.862, "beta": 114.34}, "sites": [["Np", "2e", 0.1844, 0.25, 0.366], ["O", "2e", 0.0822, 0.25, 0.6687], ["O", "2e", 0.6024, 0.25, 0.4231], ["H", "2e", 0.207, 0.25, 0.8108], ["H", "2e", 0.6057, 0.25, 0.2835], ["Cl", "2e", 0.7458, 0.25, 0.9396]], "relaxed_in": "r²SCAN", "starting_structure": "a calculated one from the Open Quantum Materials Database"}, "values": {"refractive_index_at_long_wavelengths": 1.86, "electronic_permittivity": 3.47, "refractive_index_at_589_nm": 1.89, "refractive_index_at_589_nm_by_polarisation": {"nearly perpendicular to the bc plane": 1.86, "at 8° from c": 1.9, "at 6° from b": 1.92}, "birefringence_at_long_wavelengths": 0.055, "birefringence_at_589_nm": 0.065, "abbe_number": 37, "onset_of_direct_absorption_at_1_per_μm_eV": 3.67, "onset_above_band_gap_eV": 0.02, "onset_of_direct_absorption_at_10_per_μm_eV": 5.41, "direct_absorption_at_589_nm_per_μm": 0, "efficiency_of_an_ideal_solar_cell_0.5_μm_thick_by_direct_absorption_percent": 0.6}, "ground_state": {"method": "r²SCAN", "program": "dft", "energy_above_hull_meV_per_atom": 0, "magnetic_order": "antiferromagnetic"}, "notes_on_the_results": {"notes": ["Every transition is moved up by 1.76 eV, which makes the least direct gap 3.67 eV, as in HSE06. The band gap in HSE06 is 3.65 eV, and without phonons nothing is absorbed between the two.", "The transition across r²SCAN's least direct gap is forbidden or nearly so: its Kane energy 2|p|²/m is under 0.01 eV. No transition at that point up to 3.0 eV higher has a mean Kane energy of 1 eV.", "Some polarisation reaches 1 per μm at 3.67 eV, and at 3.77 eV all of them do, a spread of 0.10 eV. The first polarisation lies at 28° from b and the last at 27° from a, 85° apart.", "Up to 11 eV, the mean ε₂, smoothed by 0.1 eV, has peaks of 0.50 at 4.0 eV, 0.43 at 4.8 eV and 1.1 at 5.6 eV."]}, "run_times": {"this_property": ["HSE06 single point with band energies, 2 runs (24 atoms, 3×3×3 k-mesh, bands at 9 k-points, spin-polarised): 6.9 to 12 min each on 16 vCPUs.", "PBEsol+U single point, 2 runs (24 atoms, 2×2×2 k-mesh, spin-polarised): 15 to 70 s each on 4 vCPUs (Intel Xeon).", "PBEsol+U search for the lowest filling of the orbitals (24 atoms, 2×2×2 k-mesh, spin-polarised, light settings): 79 s on 4 vCPUs (Intel Xeon).", "r²SCAN single point with independent-particle optics, 2 runs (24 atoms, 120 k-points, spin-polarised): 3.2 min (1 k-point for the optics, 82 empty bands) and 13 min (117 empty bands, k·p interpolation between the k-points) on 16 vCPUs.", "Together these used 9.5 vCPU-hours."]}}